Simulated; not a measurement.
{"formula": "HfPd6Cu5", "space_group": "Cmmm", "property": "optical response and colour of a metal", "method": {"name": "r²SCAN", "program": "dft", "known_error": "In our tests on 21 metals, its reflectance near 633 nm missed the measured one by 4 percentage points in the median, but by 19 to 28 in copper, TiN and AuAl₂, and in an earlier test by 38 in VN."}, "notes": ["The spectrum is that of independent particles, without local fields or spin–orbit coupling. The free electrons' damping isn't calculated, but taken as 0.1 eV. The transitions between bands are smeared by 0.1 eV, and their lifetimes, which would smooth peaks and dips, are left out.", "A reflectance is a flat surface's at normal incidence, and the colour is that of its mirror reflection in daylight. They and ε are means over polarisations. The film is free-standing and has that mean ε, and the sunlight is AM1.5G. The sphere is far smaller than the wavelength, and a value for a range is a mean over photon energy. The dip is the lowest clear local minimum from 390 to 750 nm, and its place is only rough.", "r²SCAN puts the filled d bands of Cu too high, so any transitions from them begin too low, in a true metal by some tenths of an eV.", "The lowest plasmon is taken as the first energy at which ε₁ rises through zero with an ε₂ under 2, or under 5 if that zero is sharp."], "structure": {"cell": {"a": 4.034, "b": 12.013, "c": 6.896}, "sites": [["Hf", "2a", 0, 0, 0], ["Pd", "4l", 0, 0.5, 0.2567], ["Pd", "8n", 0, 0.1684, 0.256], ["Cu", "2d", 0, 0, 0.5], ["Cu", "4i", 0, 0.3288, 0], ["Cu", "4j", 0, 0.3357, 0.5]], "relaxed_in": "r²SCAN", "starting_structure": "a calculated one from the Alexandria database"}, "values": {"unscreened_plasma_energy_of_free_electrons_eV": 4.71, "least_unscreened_plasma_energy_over_polarisations_eV": 4.18, "polarisation_of_plasmon_and_onset": "along a", "lowest_plasmon_eV": null, "interband_onset_eV": null, "reflectance_percent": {"450 nm": 60, "550 nm": 57, "633 nm": 58, "650 nm": 59}, "permittivity_at_633_nm": {"ε1": -1.5, "ε2": 24}, "dip_in_reflectance": {"wavelength_nm": 560, "reflectance_percent": 57}, "interband_ε2": {"0.5 eV": 55, "0.75 eV": 35, "1 eV": 24, "1.25 eV": 28, "1.5 eV": 26, "2 eV": 24, "3 eV": 13, "5 eV": 6.6}, "plasmonic_quality_−ε1/ε2_at_633_nm": 0.06, "colour_CIELAB": {"L*": 80, "a*": 2, "b*": -2, "C*": 3}, "sunlight_absorbed_by_an_opaque_piece_percent": 39, "daylight_through_a_10_nm_film_percent": 19, "width_of_hyperbolic_range_eV": 0.0, "absorption_of_a_small_sphere_in_water_um2_per_um3": {"400 to 700 nm": 14, "700 to 1350 nm": 5.1}, "mean_interband_ε2_from_800_to_2500_nm": 31}, "ground_state": {"method": "r²SCAN", "program": "dft", "energy_above_hull_meV_per_atom": 30, "magnetic_order": "none"}, "notes_on_the_results": {"notes": ["The free electrons' plasma energy is 4.71 eV (5.0 along a, 4.2 along b and 4.9 along c). The plasmon is given for light polarised along a, where the crystal conducts best. That polarisation's ε₁ first rises through zero at 1.02 eV, but with an ε₂ of 21 that is too damped to count as a plasmon. That polarisation has no plasmon up to 24 eV.", "For light polarised along a, the ε₂ of the transitions between bands is already over 1 at 0.3 eV, the lowest energy that is looked at, so no onset is given.", "At 633 nm, by axis, ε is 0.46 + 28i along a, 0.10 + 26i along b and −4.9 + 18i along c.", "The absorption of a small sphere of it in water has no strong, clear peak between 0.5 and 5 eV, but rises to 75 μm² per μm³ by 5 eV. The sphere's plasmon needs ε₁ near −3.5 and a small ε₂.", "From 1.03 eV to 1.98 eV, ε₁ is negative for one polarisation and positive for another, and that is the widest of several such stretches. But to count as hyperbolic it has to be larger in size than ε₂ in both, and no such range is 0.05 eV wide. Within that stretch it comes nearest at 1.68 eV, where ε is 7.4 + 28i along a, 1.7 + 28i along b and −6.4 + 24i along c.", "The remaining notes are on the crystal's structure and ground state.", "The crystal's relaxation began in space group P2/m with 12 atoms in the primitive cell, and ended within 0.03 Å of the higher symmetry of space group Cmmm."]}, "run_times": {"this_property": ["r²SCAN single point with independent-particle optics (12 atoms, 384 k-points, 204 bands, k·p interpolation between the k-points): 10 min on 4 vCPUs (Intel Xeon)."]}}